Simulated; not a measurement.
{"material": "amorphous SiO₂/largely crystalline HfO₂ with an oxide layer of 50% Ce and 50% Ti", "family": "dipole layers between amorphous silica and largely crystalline hafnia", "design": {"dopant": "Ti", "codopant": "Ce", "share": 50}, "added_cations_1e14_per_cm2": {"Ce": 3.63, "Ti": 3.63}, "method": "Learned potentials made this structure. NEP89 quenched the two films, and PET-MAD relaxed them, and then, with every mass set to 25 u, melted the middle of the stack at 5000 K, held it at 3200 K for 4.5 ps, cooled it to 1400 K in 9 ps and then to 100 K, and relaxed it. r²SCAN at 500 eV (PAW, Γ point, dipole correction) then relaxed it for up to 12 steps, towards 0.12 eV/Å. Atoms tagged 0 stayed where the potentials put them, and those tagged 2 moved as one body. The undoped stacks' and crystalline oxides' values were calculated beforehand in the DFT code, with the same PAW files. A threshold shift is the vacuum step of a blank, which is the same stack with a layer of HfO₂, less this stack's.", "check_against_measurements": "This method missed its check: for six elements, differences between mean shifts were 0.32 V off, where 0.25 was allowed and predicting no change gives 0.44. That supports a large change's direction, and not its size. The other quantities are unchecked. No measured shift was compared for Ce. Measured with Ti alone, in other stacks: about +0.25 V for 1 nm of its oxide (Maeng et al., Applied Physics Letters 96, 082905, 2010).", "limits": "There is no silicon channel, gate metal or fixed charge, and the layer was put at the interface by hand. The potentials have no explicit long-range electrostatics. PET-MAD's energies favour large dipoles more than r²SCAN's do, so it probably exaggerates differences between layers. The slab's free faces can set its gap. The melt's height is fixed by an assumed volume for each oxide, which the added thickness mostly repeats.", "note": "This is one small glass. Its step scatters from glass to glass by 0.6 to 1.2 V, depending on the layer, so only the mean of many is a prediction. A state's shares are as the DFT code divides it among the atoms, and another division would give other shares.", "zero_of_the_shifts": "The blank only adds HfO₂ to HfO₂, which should shift nothing, yet its vacuum step lies 0.26 ± 0.05 V from that of the stack with no layer, for an unknown cause. So the zero of these shifts is unsure by about that much, and those from the blank were mostly more negative than the measured ones.", "threshold_shift_of_all_cells_V": {"mean": -0.348, "standard_error": 0.055, "cells": 124, "mean_from_the_stack_with_no_layer": -0.085}, "r2SCAN": {"vacuum_step_hafnia_less_silica_eV": -1.16, "slab_gap_eV": 1.32, "highest_filled_state_shares": {"O": 0.94, "Si": 0.0, "Hf": 0.05, "Ce": 0.0, "Ti": 0.0}, "lowest_empty_state_shares": {"O": 0.03, "Si": 0.0, "Hf": 0.0, "Ce": 0.97, "Ti": 0.0}, "threshold_shift_V": 0.07, "largest_force_left_eV_per_angstrom": 0.092, "dopants": {"Ce": {"effective_coordination_number": 4.86, "oxygen_bond_angstrom": 2.229, "share_of_its_oxygens_on_Si": 0.38, "share_of_its_oxygens_on_Hf": 0.48}, "Ti": {"effective_coordination_number": 4.33, "oxygen_bond_angstrom": 1.856, "share_of_its_oxygens_on_Si": 0.24, "share_of_its_oxygens_on_Hf": 0.59}}, "Si_O_Si_bridges": 42, "oxygens_on_one_Si": 12, "O_O_bonds": 0}, "structure_from_the_learned_potentials": {"cell_angstrom": [10.5, 10.5, 29.0], "elements": "O O O Si O O Si Si O O O O O O Si O O Si Si O O O Si O O Si Si Si Si O O O Si Si O O O O O O O O O Si O Si O O O O O O Si Si Si O Si O Si O Si O O Si O Si Si O O O O O O O Hf Hf O O O Hf O O O Hf O Hf Hf O O O O Hf O Hf O O Hf O Hf O Hf O O Hf O Hf O O O O O O Hf O O O O Hf Hf Hf O O O O O Hf O Hf O O O Hf Hf Hf O O Hf O Hf O O O O O O O O O O O O O O O Ce O Ti O O Ti Ce O Ti Ce Ti Ce O O", "tags": "010101000100110001111001111100000010100001110011001100111000000011110011212111122111122221111111211112222122122221112211222111121211211221221121111111111111111111111111", "positions_angstrom": [[1.491, 1.993, 8.642], [2.257, 4.485, 9.939], [9.067, 2.102, 5.136], [4.543, 6.18, 13.028], [9.126, 8.83, 7.293], [4.65, 7.686, 13.643], [10.117, 4.784, 8.017], [3.852, 3.66, 6.305], [1.049, 8.034, 7.36], [4.711, 8.372, 10.171], [8.272, 7.332, 5.293], [5.706, 0.946, 7.863], [7.838, 1.393, 9.938], [0.288, 10.259, 8.532], [5.2, 6.271, 6.919], [8.322, 10.027, 5.098], [3.523, 3.583, 7.865], [1.035, 0.727, 9.523], [2.268, 5.872, 10.788], [0.81, 5.909, 11.552], [9.46, 9.426, 13.037], [2.605, 4.09, 5.392], [10.39, 8.672, 8.296], [2.343, 10.487, 10.133], [8.675, 6.041, 11.527], [10.015, 2.151, 12.062], [5.789, 9.511, 10.506], [9.929, 5.188, 11.092], [1.323, 4.971, 5.767], [8.034, 4.657, 5.49], [4.728, 7.453, 5.914], [4.507, 6.543, 8.367], [7.152, 0.854, 8.614], [3.943, 8.838, 6.209], [2.471, 7.156, 9.804], [4.949, 4.838, 6.215], [9.999, 4.759, 9.569], [9.481, 3.463, 7.314], [6.614, 1.457, 5.417], [8.233, 0.871, 7.395], [0.058, 4.29, 5.028], [6.83, 9.766, 9.249], [3.246, 5.905, 12.069], [3.751, 7.803, 9.018], [1.112, 4.947, 7.395], [1.286, 8.006, 5.748], [0.055, 1.191, 10.815], [3.436, 2.317, 10.362], [4.82, 10.1, 5.783], [6.773, 6.34, 7.18], [0.747, 2.185, 13.153], [9.886, 8.269, 9.773], [9.26, 3.594, 5.696], [5.319, 1.043, 6.272], [2.668, 3.11, 9.158], [4.912, 0.3, 10.936], [3.413, 0.832, 11.037], [9.29, 6.03, 7.378], [9.034, 8.709, 5.669], [0.013, 8.662, 5.02], [8.076, 6.075, 6.297], [2.578, 8.879, 5.359], [1.52, 6.485, 5.27], [8.101, 0.973, 5.772], [7.15, 2.084, 15.617], [1.803, 1.06, 13.754], [9.958, 9.654, 14.59], [0.92, 10.398, 14.42], [3.565, 8.89, 7.788], [4.25, 2.17, 5.876], [2.071, 5.458, 15.496], [9.926, 3.758, 11.881], [6.968, 5.389, 23.274], [7.96, 5.268, 17.886], [4.256, 5.626, 23.374], [4.755, 8.97, 19.659], [5.509, 2.046, 13.669], [7.546, 4.122, 13.638], [5.758, 1.845, 17.75], [4.373, 1.724, 23.413], [8.28, 0.275, 23.416], [9.591, 5.694, 14.82], [7.704, 4.094, 20.198], [1.629, 7.29, 18.671], [0.355, 10.398, 20.146], [7.038, 7.317, 22.588], [1.474, 3.582, 21.805], [5.335, 7.339, 23.807], [0.054, 3.506, 23.393], [5.232, 7.001, 19.524], [3.005, 8.817, 18.637], [4.001, 5.355, 16.197], [8.256, 7.415, 19.103], [4.273, 1.752, 19.231], [8.357, 1.318, 21.014], [7.384, 7.252, 13.859], [9.631, 9.097, 23.209], [2.589, 6.525, 20.383], [4.056, 5.246, 19.601], [5.429, 0.38, 20.089], [9.665, 1.659, 19.371], [8.097, 8.075, 23.981], [8.384, 6.199, 21.443], [9.247, 5.126, 22.968], [5.764, 1.973, 21.981], [6.873, 3.617, 18.392], [2.787, 2.133, 22.332], [4.967, 5.413, 21.559], [2.631, 0.829, 20.016], [2.402, 5.039, 22.811], [3.051, 0.015, 23.573], [8.556, 9.03, 21.499], [6.458, 3.895, 21.826], [8.888, 10.427, 15.555], [3.37, 9.312, 21.305], [2.632, 3.689, 19.874], [10.33, 6.786, 23.454], [4.246, 8.953, 23.043], [6.069, 8.235, 14.967], [9.522, 8.924, 19.599], [4.704, 3.674, 23.888], [5.564, 0.034, 23.534], [8.092, 3.313, 22.872], [7.77, 7.643, 16.338], [0.169, 7.224, 20.126], [9.231, 5.601, 19.578], [5.414, 5.079, 17.841], [9.458, 1.818, 22.75], [8.662, 10.382, 18.559], [0.279, 0.369, 23.361], [8.26, 2.213, 17.989], [7.514, 0.451, 16.936], [6.9, 0.133, 21.908], [6.583, 7.005, 17.934], [0.721, 1.475, 18.036], [2.95, 7.367, 23.269], [1.76, 0.237, 21.84], [5.292, 3.483, 19.843], [1.366, 6.844, 22.062], [5.871, 8.788, 21.64], [0.315, 2.035, 21.222], [0.087, 5.068, 21.37], [0.908, 8.813, 22.177], [3.32, 0.808, 17.65], [5.975, 10.148, 15.638], [10.302, 8.238, 15.347], [2.849, 5.795, 17.95], [6.158, 9.046, 18.188], [2.693, 1.803, 14.84], [0.567, 8.969, 18.113], [8.643, 1.56, 12.65], [3.646, 3.45, 16.763], [0.364, 3.378, 15.856], [5.157, 7.115, 16.326], [8.735, 9.804, 11.073], [5.834, 5.826, 12.112], [7.461, 5.789, 12.885], [6.819, 9.172, 11.706], [0.041, 6.215, 17.679], [9.469, 6.873, 16.159], [1.354, 3.721, 17.634], [10.21, 3.748, 19.066], [7.233, 2.367, 13.838], [4.643, 1.65, 15.693], [1.794, 0.008, 18.526], [0.783, 4.545, 14.234], [2.804, 0.689, 12.526], [4.517, 5.146, 14.286]]}, "structure_after_r2SCAN": {"cell_angstrom": [10.5, 10.5, 29.0], "elements": "O O O Si O O Si Si O O O O O O Si O O Si Si O O O Si O O Si Si Si Si O O O Si Si O O O O O O O O O Si O Si O O O O O O Si Si Si O Si O Si O Si O O Si O Si Si O O O O O O O Hf Hf O O O Hf O O O Hf O Hf Hf O O O O Hf O Hf O O Hf O Hf O Hf O O Hf O Hf O O O O O O Hf O O O O Hf Hf Hf O O O O O Hf O Hf O O O Hf Hf Hf O O Hf O Hf O O O O O O O O O O O O O O O Ce O Ti O O Ti Ce O Ti Ce Ti Ce O O", "tags": "010101000100110001111001111100000010100001110011001100111000000011110011212111122111122221111111211112222122122221112211222111121211211221221121111111111111111111111111", "positions_angstrom": [[1.491, 1.993, 8.642], [2.27, 4.509, 9.943], [9.067, 2.102, 5.136], [4.577, 6.326, 12.726], [9.126, 8.83, 7.293], [4.718, 7.807, 13.373], [10.117, 4.784, 8.017], [3.852, 3.66, 6.305], [1.049, 8.034, 7.36], [4.751, 8.407, 10.151], [8.272, 7.332, 5.293], [5.706, 0.946, 7.863], [7.812, 1.428, 9.938], [0.3, 10.239, 8.561], [5.2, 6.271, 6.919], [8.322, 10.027, 5.098], [3.523, 3.583, 7.865], [1.11, 0.704, 9.502], [2.215, 5.914, 10.75], [0.728, 5.958, 11.452], [9.641, 9.278, 12.909], [2.605, 4.09, 5.392], [10.39, 8.672, 8.296], [2.425, 10.486, 10.11], [8.56, 5.883, 11.174], [10.188, 2.113, 12.027], [5.852, 9.525, 10.485], [9.912, 5.106, 11.023], [1.323, 4.971, 5.767], [8.034, 4.657, 5.49], [4.728, 7.453, 5.914], [4.507, 6.543, 8.367], [7.152, 0.854, 8.614], [3.943, 8.838, 6.209], [2.488, 7.202, 9.809], [4.949, 4.838, 6.215], [10.1, 4.561, 9.55], [9.481, 3.463, 7.314], [6.614, 1.457, 5.417], [8.233, 0.871, 7.395], [0.058, 4.29, 5.028], [6.908, 9.747, 9.234], [3.088, 5.932, 12.128], [3.783, 7.82, 9.016], [1.112, 4.947, 7.395], [1.286, 8.006, 5.748], [0.14, 1.171, 10.765], [3.443, 2.349, 10.348], [4.82, 10.1, 5.783], [6.773, 6.34, 7.18], [0.963, 2.155, 13.046], [9.9, 8.231, 9.76], [9.26, 3.594, 5.696], [5.319, 1.043, 6.272], [2.659, 3.127, 9.148], [5.016, 0.367, 10.784], [3.516, 0.853, 10.98], [9.29, 6.03, 7.378], [9.034, 8.709, 5.669], [0.013, 8.662, 5.02], [8.076, 6.075, 6.297], [2.578, 8.879, 5.359], [1.52, 6.485, 5.27], [8.101, 0.973, 5.772], [7.428, 2.113, 15.301], [2.011, 1.053, 13.711], [10.234, 9.508, 14.435], [1.152, 10.308, 14.22], [3.565, 8.89, 7.788], [4.25, 2.17, 5.876], [2.59, 5.196, 15.214], [10.052, 3.726, 11.89], [7.604, 5.396, 22.849], [8.579, 5.284, 17.338], [4.892, 5.634, 22.949], [5.328, 9.011, 19.263], [5.667, 1.877, 13.394], [7.548, 4.042, 13.166], [6.288, 1.806, 17.438], [5.009, 1.731, 22.988], [8.916, 0.282, 22.991], [9.946, 5.631, 14.5], [8.331, 4.13, 19.707], [2.212, 7.257, 18.252], [0.963, 10.382, 19.714], [7.674, 7.324, 22.162], [2.11, 3.59, 21.38], [5.97, 7.346, 23.382], [0.69, 3.514, 22.968], [5.816, 7.051, 19.1], [3.58, 8.81, 18.243], [4.556, 5.332, 15.851], [8.889, 7.393, 18.575], [4.832, 1.821, 18.903], [8.975, 1.348, 20.607], [7.444, 7.029, 13.433], [10.266, 9.104, 22.784], [3.196, 6.497, 19.955], [4.683, 5.259, 19.194], [5.998, 0.399, 19.715], [10.247, 1.65, 18.957], [8.733, 8.082, 23.555], [9.019, 6.207, 21.018], [9.882, 5.133, 22.542], [6.399, 1.98, 21.555], [7.48, 3.617, 17.916], [3.423, 2.14, 21.906], [5.602, 5.421, 21.134], [3.212, 0.827, 19.616], [3.038, 5.046, 22.386], [3.687, 0.023, 23.148], [9.191, 9.037, 21.073], [7.094, 3.902, 21.4], [9.186, 10.313, 15.36], [3.989, 9.299, 20.884], [3.315, 3.642, 19.456], [10.965, 6.793, 23.028], [4.882, 8.96, 22.618], [6.331, 8.238, 14.545], [10.116, 8.895, 19.186], [5.339, 3.681, 23.463], [6.2, 0.041, 23.108], [8.727, 3.321, 22.447], [8.139, 7.58, 15.827], [0.781, 7.223, 19.725], [9.885, 5.562, 19.145], [6.027, 5.109, 17.412], [10.094, 1.826, 22.325], [9.192, 10.366, 18.25], [0.914, 0.376, 22.936], [8.804, 2.161, 17.592], [7.856, 0.364, 16.76], [7.536, 0.141, 21.482], [7.136, 7.024, 17.501], [1.284, 1.412, 17.6], [3.585, 7.374, 22.844], [2.396, 0.244, 21.415], [5.944, 3.517, 19.429], [2.002, 6.851, 21.637], [6.507, 8.795, 21.215], [0.948, 2.035, 20.796], [0.712, 5.053, 20.921], [1.544, 8.82, 21.751], [3.889, 0.801, 17.312], [6.31, 10.115, 15.287], [10.659, 8.106, 15.147], [3.446, 5.79, 17.547], [6.783, 9.138, 17.77], [2.832, 1.808, 14.837], [1.152, 8.953, 17.7], [8.856, 1.429, 12.576], [4.262, 3.427, 16.474], [0.639, 3.449, 15.534], [5.543, 7.176, 16.004], [8.815, 9.785, 11.037], [5.632, 6.003, 11.533], [7.216, 5.653, 12.394], [6.848, 9.23, 11.726], [0.623, 6.149, 17.335], [9.804, 6.694, 15.923], [1.958, 3.584, 17.124], [10.833, 3.698, 18.624], [7.382, 2.3, 13.542], [4.982, 1.506, 15.432], [2.335, -0.046, 18.157], [1.149, 4.568, 13.907], [3.037, 0.687, 12.505], [4.98, 5.262, 13.895]]}, "run_times": ["melt and quench of 2 cells with the learned potential PET-MAD, 64 runs (168 atoms): 2,435 to 5,540 s each on 4 vCPUs (AMD EPYC, Intel Xeon).", "r²SCAN relaxation, 128 runs (168 atoms): 388 to 6,854 s each on 16 vCPUs (AMD EPYC, Intel Xeon).", "HSE06 single point, 3 runs (168 atoms): 588 to 840 s each on 16 vCPUs (AMD EPYC)."]}